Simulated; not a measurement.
{"formula": "Ag2HgGeTeS3", "space_group": "Cm", "property": "lattice thermal conductivity", "of": {"temperature_K": 300}, "method": {"name": "the phonons' Boltzmann equation with three-phonon, four-phonon and isotope scattering, and wave-like tunnelling between branches, on forces from r²SCAN+rVV10", "program": "The DFT code, phono3py 4.13 and FourPhonon 1.3, with our own scripts for the force constants", "known_error": "In our tests near 300 K, some in PBEsol, crystals that were too anharmonic for this method or had imaginary modes came out at 0.3 to 4 times the measured value."}, "notes": ["Te and S are ordered here on sites with like surroundings, over which a real sample may mix them at random. The conductivity is the ordered model's. Scattering by disorder is left out, so the disordered alloy's may be several times lower, above all where it mixes unlike masses.", "Wavevectors q are in the reciprocal axes of the conventional cell.", "The values leave out spin–orbit coupling.", "The remaining notes are on the crystal's structure and ground state.", "r²SCAN+rVV10 puts Cu's and Ag's filled d levels too high, so such a compound's gap is typically 0.6 to 1.1 eV too narrow, and can close."], "caution": "Some of these results are doubtful; see the notes after them.", "values": {"conductivity_W_per_m_K": null}, "structure": {"cell": {"a": 8.299, "b": 7.956, "c": 7.139, "beta": 124.1}, "sites": [["Ag", "4b", 0, 0.1998, 0], ["Hg", "2a", 0.4423, 0, 0.477], ["Ge", "2a", 0.9406, 0, 0.4612], ["Te", "2a", 0.3139, 0, 0.7557], ["S", "2a", 0.8216, 0, 0.6726], ["S", "4b", 0.3535, 0.2756, 0.2332]], "relaxed_in": "r²SCAN+rVV10", "starting_structure": "a calculated one from the Open Quantum Materials Database"}, "ground_state": {"method": "r²SCAN+rVV10", "program": "dft", "energy_above_hull_meV_per_atom": 41, "magnetic_order": "none"}, "notes_on_the_results": {"notes": ["The conductivity isn't settled, since at 300 K the calculated widths of its phonons are on average 11.5% of their frequencies, and we trust this perturbation theory only up to 8%. Without four-phonon scattering, whose calculated rates are unsure once they are so high, the mean width would be 6.8%. The fitted force constants give no imaginary phonon.", "The solution itself came to 0.31 W/(m K), as a mean over directions. That and the figures below may be far off, and count as no values. In our tests, crystals that were too anharmonic mostly came out at 0.4 to 0.9 times their measured conductivities, but CuI at 4 times. The force constants were fitted to the forces in 178 randomly displaced supercells, without the long-range forces of Born charges, for which the crystal's gap in r²SCAN+rVV10 is too narrow.", "By direction, the solution came to 0.33 W/(m K) along a, 0.33 along b and 0.29 along c, and its principal values are 0.28, 0.33 and 0.33. The lowest lies 10° from the normal to a and b.", "The heat capacity is 1.59 MJ/(m³ K). In displacements as large as classical thermal motion's, the cubic forces are 24% of the harmonic ones. The strongest bonds set that figure, which says little of a loosely held atom. Over all the modes, most of which carry little heat, the phonons' widths are on average 11.5% of their frequencies, and would be 6.8% without four-phonon scattering. Four-phonon collisions make 45% of the scattering of those that carry the heat.", "Half of the heat is carried by phonons below 23 cm⁻¹, and nine tenths below 205, in a spectrum that reaches 384 and whose widest gap runs from 281 to 336. Half is carried by free paths of over 2.2 nm, in modes that hold 0.96% of the heat capacity. Half is carried by phonons that are faster than 1.1 km/s, and half by those that live longer than 2.4 ps. These medians follow whichever modes still carry the heat, so more scattering can raise them.", "By frequency, in steps of 50 cm⁻¹ from zero, the shares of the heat are 74, 10, 4, 1, 4, 1 and 2%, with 3% above 350. By branch, counted from the lowest at each wavevector, the first 6 carry 24, 19, 8, 15, 4 and 3%, and the other 18 together 26%.", "These are the 8 modes with the largest shares of the heat on this mesh of 1,458 wavevectors, each with its number of equivalent wavevectors, its frequency, speed and lifetime, and their joint share: branch 1 at q = (0, 1/9, 0), ×2, 5 cm⁻¹, 1.1 km/s, 96 ps, 3.1%; branch 1 at q = (1/9, 0, 0), ×2, 7 cm⁻¹, 1.4 km/s, 48 ps, 2.9%; branch 1 at q = (0, 0, 1/9), ×2, 11 cm⁻¹, 1.6 km/s, 32 ps, 2.7%; branch 4 at q = (1/9, 0, 0), ×2, 19 cm⁻¹, 3.4 km/s, 7.1 ps, 2.6%; branch 1 at q = (1/9, 1/9, 0), ×4, 9 cm⁻¹, 1.5 km/s, 18 ps, 2.4%; branch 1 at q = (1/9, 0, −1/9), ×2, 8 cm⁻¹, 1.4 km/s, 38 ps, 2.3%; branch 2 at q = (1/9, 0, −1/9), ×2, 8 cm⁻¹, 1.5 km/s, 29 ps, 2.3%; branch 4 at q = (1/9, 0, −1/9), ×2, 19 cm⁻¹, 3.0 km/s, 6.9 ps, 2.0%. The modes nearest Γ also stand for the longer waves that the mesh misses, so their shares, and those of the lowest frequencies, depend on the mesh. The four-phonon rates are sampled at random, so the lifetime and share of a mode that is scattered mostly that way can be far off.", "It would be 63% higher without four-phonon scattering, 1% higher with one isotope of each element, and the same by relaxation times, which treat every collision as resisting the flow. Tunnelling between modes gives 46% of it, or 0.14 W/(m K), which is left out of the shares of the heat above. Our own correction for the longest sound waves, which phono3py's mesh samples poorly, gives 8% of the conductivity. In grains of 100 nm, whose walls scatter every phonon, it is 0.29 W/(m K), or 94% as much. Of the heat in those grains, tunnelling aside, half is carried below 26 cm⁻¹ and nine tenths below 212, and the lowest three branches carry 47%. With the bulk crystal's tunnelling, the conductivity within such a grain is 0.31 W/(m K) along a, 0.31 along b and 0.27 along c. Tunnelling isn't calculated again for the mean values without four-phonon scattering, with one isotope of each element and in grains, but is held at 0.14 W/(m K).", "By the fitted force constants, the lowest optical mode at Γ is 15 cm⁻¹, moving the atoms mostly along b, with 50% of its kinetic energy on Hg, 33% on Ag and 10% on Te; and the lowest mode of the waves that double the cell, at q = (0, 0, 1/2), is 18 cm⁻¹, moving the atoms mostly along b, with 53% of its kinetic energy on Hg, 30% on Ag and 11% on Te. Under 40 cm⁻¹ the fit can be off by tens of cm⁻¹, and can hide a weak instability.", "At 300 K its phonons are strongly damped. Heat then also shifts their frequencies, which is left out, and can change the value by a third or more.", "A separate calculation of its harmonic spectrum, by frozen waves, found no imaginary mode at its own wavevectors."]}, "run_times": {"this_property": ["Drawing of randomly displaced supercells: 1 s on 4 vCPUs (Intel Xeon).", "r²SCAN+rVV10 single point, 182 runs: from 15 s (24 atoms, 36 k-points) to 70 s (40 atoms, 60 k-points) on 16 vCPUs (AMD EPYC), summing to 89 min.", "phono3py and FourPhonon, phonon Boltzmann transport with three-phonon scattering and randomly sampled four-phonon processes, after a fit of force constants to given forces (8 atoms, 1,458 three-phonon q-points): 5.9 min on 16 vCPUs (AMD EPYC).", "Together these used 25 vCPU-hours."]}}